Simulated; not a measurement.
{"formula": "Dy5Ge3B", "space_group": "P6_3/mcm", "property": "orbital make-up of the electronic states", "method": {"name": "r²SCAN, with Löwdin's projections of the states", "program": "our DFT code", "known_error": "In our tests on 61 crystals, our DFT code and VASP agreed within 0.05 eV on a centre and 1 point on a share nine times in ten, but another choice of orbitals often changes a share by 10 to 60% of itself, and typically moves a centre by 0.1 eV, or by 0.3 for an early metal's d and 0.7 for a metal's p."}, "notes": ["Our DFT code projects the states on free atoms' orbitals, made orthogonal by Löwdin's method, and our own script averages over energy, so counts and shares are approximate.", "A shell's centre is the mean energy of the middle 80% of its filled states, over all its element's atoms, and its marks are the means around their 10% and 90% points. Its count includes its share of the bonds, so a formally empty shell has one too.", "Energies are from the Fermi level, and states are counted down to −17 eV. A shell may have gaps between its marks, so its centre is a mean and needn't be a level. Weight in a distant band can pull a mark far out, and the centre too.", "Densities of states are of both spins, and are converged to about 5%, except beside narrow peaks and in dips. Those at the Fermi level are averaged over about 0.1 eV, so beside a steep edge they take in its tail.", "The rest of the states lies in shells that aren't named, such as most elements' outer s, or in no orbital, as between the atoms. Most metals' empty p shells aren't projected on, so their neighbours' counts and shares take in part of that weight.", "The d shell of Dy is wide enough to take in part of the neighbours' states, so its weight in the filled states and at the Fermi level can be too high.", "The remaining notes are on the crystal's structure and ground state.", "Dy is calculated as trivalent, with its 4f electrons held in the core, so their moment and levels are left out. Its PAW file is pslibrary's, regenerated with an added f projector that was set by agreement with VASP."], "structure": {"cell": {"a": 8.559, "c": 6.409}, "sites": [["Dy", "4d", "1/3", "2/3", 0], ["Dy", "6g", 0.2366, 0, 0.25], ["Ge", "6g", 0.5992, 0, 0.25], ["B", "2b", 0, 0, 0]], "relaxed_in": "r²SCAN", "starting_structure": "a calculated one from the Materials Project"}, "values": {"filled_shells": {"Dy 5d": {"electrons_per_atom": 2.0, "centre_eV": -2.09, "lower_mark_eV": -6.8, "upper_mark_eV": -0.3}, "Ge 4s": {"electrons_per_atom": 1.4, "centre_eV": -8.15, "lower_mark_eV": -8.9, "upper_mark_eV": -6.3}, "Ge 4p": {"electrons_per_atom": 3.1, "centre_eV": -1.92, "lower_mark_eV": -3.4, "upper_mark_eV": -0.7}, "B 2p": {"electrons_per_atom": 2.3, "centre_eV": -1.28, "lower_mark_eV": -3.0, "upper_mark_eV": -0.2}}, "states_at_the_fermi_level_per_eV_per_atom": 0.76, "mean_states_per_eV_per_atom_in_ranges_from_the_fermi_level": {"−1.5 to 0 eV": 0.72, "−0.3 to 0 eV": 0.7, "0 to 0.3 eV": 0.66, "0 to 1.5 eV": 0.56}, "shares_at_the_fermi_level_percent": {"Dy 5d": 61, "Ge 4p": 19, "B 2p": 16, "the rest": 3}, "states_at_the_fermi_level_per_eV_per_atom_of_its_element": {"Dy 5d": 0.84, "Ge 4s": 0.011, "Ge 4p": 0.43, "B 2p": 1.13}}, "ground_state": {"method": "r²SCAN", "program": "our DFT code", "energy_above_hull_meV_per_atom": 152, "magnetic_order_without_4f_moments": "none"}, "notes_on_the_results": {"notes": ["Within 1.5 eV of the Fermi level the density of states, per eV and atom and averaged over about 0.1 eV, is highest (1.23) at −1.10 eV. It stays above half of that from −2.23 to −0.88 eV, which reaches beyond those 1.5 eV. Within 1.5 eV of the Fermi level it is lowest (0.32) at +0.35 eV."]}, "run_times": {"this_property": ["Our DFT code, r²SCAN single point with density of states (18 atoms, 150 k-points, 810-point k-mesh for the density of states): 40 s on 16 vCPUs (Intel Xeon)."]}}